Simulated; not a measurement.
{"formula": "K3Ca2PaSe6", "space_group": "C2/m", "property": "refractive index and optical absorption", "method": {"name": "r²SCAN+rVV10 by independent particles, moved to HSE06's gap, without excitons, local fields, phonons or spin–orbit coupling", "program": "dft", "known_error": "In our tests on 54 crystals with direct gaps over 1.2 eV, it missed the refractive index measured below the gap by 3% on average, while Abbe numbers were about a quarter too high, and absorption near the edge was often only half the measured."}, "notes": ["If p, d or f levels of Pa form a band edge, spin–orbit coupling mixes them, which can brighten a weak or forbidden transition, though not one that parity forbids, and can shrink the spread between polarisations. r²SCAN+rVV10 misplaces the f levels of Pa, so the transitions from or to them are unreliable.", "The onsets share the error of HSE06's gap. In our three tests on gaps that end in an empty f level, HSE06 without spin–orbit coupling lay 0 to 1.1 eV above the measured optical gap.", "Coordinates of k are in the reciprocal axes of the conventional cell.", "The remaining notes are on the crystal's structure and ground state.", "Few compounds of Pa have been made, so a missing competing phase is likelier than usual.", "The gap in r²SCAN+rVV10 is typically 20 to 30% too narrow, by our tests.", "With spin–orbit coupling a gap in r²SCAN+rVV10 is usually too narrow, so it needn't be nearer the real one than the gap without."], "caution": "Some of these results are doubtful; see the notes after them.", "values": {"refractive_index_at_long_wavelengths": 2.18, "electronic_permittivity": 4.74, "refractive_index_at_589_nm": 2.3, "refractive_index_at_589_nm_by_polarisation": {"perpendicular to the ab plane": 2.23, "along b": 2.34, "along a": 2.34}, "birefringence_at_long_wavelengths": 0.078, "birefringence_at_589_nm": 0.107, "abbe_number": 11, "onset_of_direct_absorption_at_1_per_μm_eV": 3.11, "onset_above_band_gap_eV": 0.02, "onset_of_direct_absorption_at_10_per_μm_eV": 3.38, "direct_absorption_at_589_nm_per_μm": 0, "efficiency_of_an_ideal_solar_cell_0.5_μm_thick_by_direct_absorption_percent": 3.0}, "structure": {"cell": {"a": 7.34, "b": 12.706, "c": 7.909, "beta": 108}, "sites": [["K", "2a", 0, 0, 0], ["K", "4g", 0, 0.328, 0], ["Ca", "4h", 0, 0.1661, 0.5], ["Pa", "2d", 0, 0.5, 0.5], ["Se", "4i", 0.2555, 0, 0.7095], ["Se", "8j", 0.2272, 0.3421, 0.7082]], "relaxed_in": "r²SCAN+rVV10", "starting_structure": "a calculated one from the Alexandria database"}, "ground_state": {"method": "r²SCAN+rVV10", "program": "dft", "energy_above_hull_meV_per_atom": 0, "magnetic_order": "none"}, "notes_on_the_results": {"notes": ["Every transition is moved up by 1.00 eV, which makes the least direct gap 3.09 eV, as in HSE06. That is also its band gap, to within 0.02 eV.", "The transition across r²SCAN+rVV10's least direct gap, at the zone-boundary point k = (0, 1, 0.5), is weak: its Kane energy 2|p|²/m is 0.03 eV, as a mean over polarisations. The first transition at that point whose mean Kane energy is 1 eV or more lies 2.04 eV higher.", "Some polarisation reaches 1 per μm at 3.09 eV, and at 3.36 eV all of them do, a spread of 0.26 eV. The first polarisation lies at 7° from a and the last perpendicular to the ab plane, 83° apart. In between, the strongest absorption falls back to 0.87 per μm, at 3.21 eV.", "Up to 10 eV, the mean ε₂, smoothed by 0.1 eV, has peaks of 4.8 at 3.8 eV, 6.9 at 5.5 eV and 6.3 at 7.8 eV.", "Sunlight (AM1.5G) offers 1.4 mA/cm² above the band gap of 3.08 eV, of which a film 500 nm thick on a mirror, with no reflection at its front, absorbs 1.2. With only the radiative loss of a perfect absorber with that gap, a film's efficiency would be 3.0%.", "Spin–orbit coupling, which is left out, narrows the least direct gap by 0.14 eV, and may move the onsets by as much."]}, "run_times": {"this_property": ["HSE06 single point with band energies (12 atoms, 3×3×3 k-mesh, bands at 7 k-points): 72 s on 16 vCPUs (AMD EPYC).", "r²SCAN+rVV10 single point with independent-particle optics (12 atoms, 60 k-points, 30-point k-mesh for the optics, 162 bands, k·p interpolation between the k-points): 1.8 min on 4 vCPUs (Intel Xeon).", "r²SCAN+rVV10 single point with independent-particle optics (12 atoms, 60 k-points, 1 k-point for the optics, 45 empty bands): 96 s on 4 vCPUs (Intel Xeon).", "Together these used 33 vCPU-minutes."]}}